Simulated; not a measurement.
{"formula": "Sr2WO5", "space_group": "Pnma", "property": "refractive index and optical absorption", "method": {"name": "r²SCAN by independent particles, moved to HSE06's gap, without excitons, local fields, phonons or spin–orbit coupling", "program": "dft", "known_error": "In our tests on 54 crystals with direct gaps over 1.2 eV, it missed the refractive index measured below the gap by 3% on average, while Abbe numbers were about a quarter too high, and absorption near the edge was often only half the measured."}, "notes": ["If p, d or f levels of W form a band edge, spin–orbit coupling mixes them, which can brighten a weak or forbidden transition, though not one that parity forbids, and can shrink the spread between polarisations.", "The onsets share the error of HSE06's gap. In our tests on 35 oxides of early transition metals to which it gave over 4 eV, HSE06's gap was always wider than the measured one, mostly an edge of absorption, by 1.0 eV on average.", "Coordinates of k are in the reciprocal axes of the conventional cell.", "The remaining notes are on the crystal's structure and ground state.", "A real form can lie above another if it is made at high pressure or temperature. DFT can also misrank two forms, as r²SCAN puts rutile above anatase, and hcp Co above bcc.", "In a wide-gap oxide of Ti, V, Nb, Ta, Mo or W, the gap in r²SCAN is typically 0 to 15% below the measured edge of absorption, by our tests."], "structure": {"cell": {"a": 7.209, "b": 5.548, "c": 10.945}, "sites": [["Sr", "4c", 0.0211, 0.25, 0.2166], ["Sr", "4c", 0.3172, 0.25, 0.9149], ["W", "4c", 0.3124, 0.25, 0.5644], ["O", "4a", 0, 0, 0], ["O", "4c", 0.2271, 0.25, 0.3955], ["O", "4c", 0.4594, 0.25, 0.7042], ["O", "8d", 0.1604, 0.0021, 0.61]], "relaxed_in": "r²SCAN", "starting_structure": "a calculated one from the Materials Project"}, "values": {"refractive_index_at_long_wavelengths": 2.04, "electronic_permittivity": 4.18, "refractive_index_at_589_nm": 2.1, "refractive_index_at_589_nm_by_polarisation": {"along a": 2.07, "along b": 2.11, "along c": 2.1}, "birefringence_at_long_wavelengths": 0.034, "birefringence_at_589_nm": 0.039, "abbe_number": 28, "onset_of_direct_absorption_at_1_per_μm_eV": 4.43, "onset_above_band_gap_eV": 0.07, "onset_of_direct_absorption_at_10_per_μm_eV": 4.92, "direct_absorption_at_589_nm_per_μm": 0, "efficiency_of_an_ideal_solar_cell_0.5_μm_thick_by_direct_absorption_percent": 0.0}, "ground_state": {"method": "r²SCAN", "program": "dft", "energy_above_hull_meV_per_atom": 13, "magnetic_order": "none"}, "notes_on_the_results": {"notes": ["Every transition is moved up by 1.01 eV, which makes the least direct gap 4.37 eV, as in HSE06. That is also its band gap, to within 0.02 eV.", "The transition across r²SCAN's least direct gap, at the zone-boundary point k = (0.5, 0, 0.5), is weak: its Kane energy 2|p|²/m is 0.08 eV, as a mean over polarisations (0.00 along a, 0.25 along b and 0.00 along c). Several states lie at each end, and the Kane energy is summed over those at one end. The first transition at that point whose mean Kane energy is 1 eV or more lies 0.56 eV higher.", "Some polarisation reaches 1 per μm at 4.39 eV, and at 4.50 eV all of them do, a spread of 0.11 eV. By axis, it is first reached at 4.50 eV along a, 4.39 eV along b and 4.49 eV along c.", "Up to 11 eV, the mean ε₂, smoothed, has peaks of 7.3 at 6.3 eV and 4.9 at 10.3 eV.", "The remaining notes are on the crystal's structure and ground state.", "The crystal lies 13 meV per atom above another structure of this formula, one from our own calculations in space group C2/m."]}, "run_times": {"this_property": ["HSE06 single point with band energies (32 atoms, 18 k-points, bands at 3 k-points): 3.3 min on 16 vCPUs (AMD EPYC).", "r²SCAN single point with independent-particle optics, 2 runs (32 atoms, 36 k-points): 62 s (1 k-point for the optics, 110 empty bands) and 20 min (155 empty bands) on 4 vCPUs (Intel Xeon).", "Together these used 2.2 vCPU-hours."]}}